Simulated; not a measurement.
{"series": "an adatom's exchange into the top layer, as the crystal changes (dopant: Be; its sublattice: cation sites; face: (11-20); cover: none)", "what_changes": "the crystal", "about": "These values are gathered from the members' own records, and the series may have further members that aren't given here. A pair of members is compared in the methods that have both. The methods disagree on it if two put it in opposite orders, each by more than any stated margin, and it's otherwise too close to tell if one is within that margin. Signs are counted likewise. A percentage is null where the mean size is within the margin. Agreement between methods doesn't show that they're right.", "quantities": [{"quantity": "the barrier from the lowest earlier minimum on the surface to the saddle, in eV", "methods_and_checks": ["Plane-wave PAW DFT on slabs in the DFT code, with no zero-point terms. A learned potential proposed the structures, r²SCAN+rVV10 converged them, and any other method is a single point on those. This sort of step hasn't been checked against measurements. Where 17 of our saddles' energies from the gas were set against experiments, mostly for small molecules on silicon and metals, r²SCAN+rVV10 was off by 0.38 eV on average (70% of their mean size), and too low in 16. On the same structures the error was 0.30 eV (55%) in rev-vdW-DF2, 0.28 eV (51%) in RPBE. RPBE has no dispersion term, so can put a state that dispersion binds, as it does a large adsorbed molecule, far too high. The methods' agreement is therefore also counted without it."], "members": [{"member": "AlN", "r²SCAN+rVV10": 1.22, "HSE06-D3(BJ)": 1.16, "rev-vdW-DF2": 1.1, "RPBE": 1.04, "ωB97M-V": 1.21}, {"member": "GaN", "r²SCAN+rVV10": 0.75, "HSE06-D3(BJ)": 0.74, "rev-vdW-DF2": 0.67, "RPBE": 0.61, "ωB97M-V": 0.77}, {"member": "InN", "note": "The program warned of one of its states in HSE06-D3(BJ).", "r²SCAN+rVV10": 0.62, "HSE06-D3(BJ)": 0.74, "rev-vdW-DF2": 0.43, "RPBE": 0.44}], "agreement": {"margin": 0.03, "all methods but RPBE": {"on_each_member's_sign": {"agree": 3, "disagree": 0}, "on_each_pair's_order": {"agree": 2, "disagree": 0, "too_close_to_tell": 1}}, "all methods": {"on_each_member's_sign": {"agree": 3, "disagree": 0}, "on_each_pair's_order": {"agree": 2, "disagree": 0, "too_close_to_tell": 1}}, "HSE06-D3(BJ) against r²SCAN+rVV10": {"on_each_member's_sign": {"agree": 3, "disagree": 0}, "on_each_pair's_order": {"agree": 2, "disagree": 0, "too_close_to_tell": 1}, "mean_difference": 0.0167, "mean_absolute_difference_as_percent_of_the_mean_size": 7.3, "mean_absolute_difference_in_changes_between_members_as_percent_of_their_mean_size": 30.0}, "rev-vdW-DF2 against r²SCAN+rVV10": {"on_each_member's_sign": {"agree": 3, "disagree": 0}, "on_each_pair's_order": {"agree": 3, "disagree": 0}, "mean_difference": -0.13, "mean_absolute_difference_as_percent_of_the_mean_size": 15.1, "mean_absolute_difference_in_changes_between_members_as_percent_of_their_mean_size": 18.3}, "ωB97M-V against r²SCAN+rVV10": {"on_each_member's_sign": {"agree": 2, "disagree": 0}, "on_each_pair's_order": {"agree": 1, "disagree": 0}, "mean_difference": 0.005, "mean_absolute_difference_as_percent_of_the_mean_size": 1.5, "mean_absolute_difference_in_changes_between_members_as_percent_of_their_mean_size": 6.4}, "RPBE against r²SCAN+rVV10": {"on_each_member's_sign": {"agree": 3, "disagree": 0}, "on_each_pair's_order": {"agree": 3, "disagree": 0}, "mean_difference": -0.167, "mean_absolute_difference_as_percent_of_the_mean_size": 19.3, "mean_absolute_difference_in_changes_between_members_as_percent_of_their_mean_size": 6.7}}}, {"quantity": "the largest rise on the whole way from the reactants to the products, any desorption included, in eV", "methods_and_checks": ["Plane-wave PAW DFT on slabs in the DFT code, with no zero-point terms. A learned potential proposed the structures, r²SCAN+rVV10 converged them, and any other method is a single point on those. This sort of step hasn't been checked against measurements. Where 17 of our saddles' energies from the gas were set against experiments, mostly for small molecules on silicon and metals, r²SCAN+rVV10 was off by 0.38 eV on average (70% of their mean size), and too low in 16. On the same structures the error was 0.30 eV (55%) in rev-vdW-DF2, 0.28 eV (51%) in RPBE. RPBE has no dispersion term, so can put a state that dispersion binds, as it does a large adsorbed molecule, far too high. The methods' agreement is therefore also counted without it."], "members": [{"member": "AlN", "r²SCAN+rVV10": 1.22, "HSE06-D3(BJ)": 1.16, "rev-vdW-DF2": 1.1, "RPBE": 1.04, "ωB97M-V": 1.21}, {"member": "GaN", "r²SCAN+rVV10": 0.75, "HSE06-D3(BJ)": 0.74, "rev-vdW-DF2": 0.67, "RPBE": 0.61, "ωB97M-V": 0.77}, {"member": "InN", "note": "The program warned of one of its states in HSE06-D3(BJ).", "r²SCAN+rVV10": 0.62, "HSE06-D3(BJ)": 0.74, "rev-vdW-DF2": 0.43, "RPBE": 0.44}], "agreement": {"margin": 0.03, "all methods but RPBE": {"on_each_member's_sign": {"agree": 3, "disagree": 0}, "on_each_pair's_order": {"agree": 2, "disagree": 0, "too_close_to_tell": 1}}, "all methods": {"on_each_member's_sign": {"agree": 3, "disagree": 0}, "on_each_pair's_order": {"agree": 2, "disagree": 0, "too_close_to_tell": 1}}, "HSE06-D3(BJ) against r²SCAN+rVV10": {"on_each_member's_sign": {"agree": 3, "disagree": 0}, "on_each_pair's_order": {"agree": 2, "disagree": 0, "too_close_to_tell": 1}, "mean_difference": 0.0167, "mean_absolute_difference_as_percent_of_the_mean_size": 7.3, "mean_absolute_difference_in_changes_between_members_as_percent_of_their_mean_size": 30.0}, "rev-vdW-DF2 against r²SCAN+rVV10": {"on_each_member's_sign": {"agree": 3, "disagree": 0}, "on_each_pair's_order": {"agree": 3, "disagree": 0}, "mean_difference": -0.13, "mean_absolute_difference_as_percent_of_the_mean_size": 15.1, "mean_absolute_difference_in_changes_between_members_as_percent_of_their_mean_size": 18.3}, "ωB97M-V against r²SCAN+rVV10": {"on_each_member's_sign": {"agree": 2, "disagree": 0}, "on_each_pair's_order": {"agree": 1, "disagree": 0}, "mean_difference": 0.005, "mean_absolute_difference_as_percent_of_the_mean_size": 1.5, "mean_absolute_difference_in_changes_between_members_as_percent_of_their_mean_size": 6.4}, "RPBE against r²SCAN+rVV10": {"on_each_member's_sign": {"agree": 3, "disagree": 0}, "on_each_pair's_order": {"agree": 3, "disagree": 0}, "mean_difference": -0.167, "mean_absolute_difference_as_percent_of_the_mean_size": 19.3, "mean_absolute_difference_in_changes_between_members_as_percent_of_their_mean_size": 6.7}}}, {"quantity": "the reaction energy, in eV"}]}